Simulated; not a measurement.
{"formula": "Rb6Au2H3Br", "space_group": "C2/m", "property": "orbital make-up of the electronic states", "method": {"name": "r²SCAN+rVV10, with Löwdin's projections of the states", "program": "our DFT code", "known_error": "In our tests on 61 crystals, our DFT code and VASP agreed within 0.05 eV on a centre and 1 point on a share nine times in ten, but another choice of orbitals often changes a share by 10 to 60% of itself, and typically moves a centre by 0.1 eV, or by 0.3 for an early metal's d and 0.7 for a metal's p."}, "notes": ["Our DFT code projects the states on free atoms' orbitals, made orthogonal by Löwdin's method, and our own script averages over energy, so counts and shares are approximate.", "A shell's centre is the mean energy of the middle 80% of its filled states, over all its element's atoms, and its marks are the means around their 10% and 90% points. Its count includes its share of the bonds, so a formally empty shell has one too.", "Energies are from the valence-band top, and states are counted down to −12 eV, or −17 for Rb 4p and Br 4p. A shell may have gaps between its marks, so its centre is a mean and needn't be a level. Weight in a distant band can pull a mark far out, and the centre too.", "The shares of the highest filled and the lowest empty state are means over any states that are degenerate with them. Those within 0.3 eV can differ, since a flatter band nearby can outweigh that state.", "These states are calculated without spin–orbit coupling, which would split Au 5d, Br 4p and Rb 4p.", "The remaining notes are on the crystal's structure and ground state.", "In our tests on compounds of Rh, Ir, Pd, Pt or Au with oxygen or a halogen, the gap in r²SCAN+rVV10 was typically 30 to 50% narrower than HSE06's, which may itself be too wide."], "caution": "Some of these results are doubtful; see the notes after them.", "structure": {"cell": {"a": 19.953, "b": 4.616, "c": 8.807, "beta": 111.37}, "sites": [["Rb", "4i", 0.1501, 0, 0.1692], ["Rb", "4i", 0.1811, 0, 0.6302], ["Rb", "4i", 0.5095, 0, 0.7794], ["Au", "4i", 0.2961, 0, 0.053], ["H", "2a", 0, 0, 0], ["H", "4i", 0.3367, 0, 0.6159], ["Br", "2c", 0, 0, 0.5]], "relaxed_in": "r²SCAN+rVV10", "starting_structure": "a calculated one from the Alexandria database"}, "values": {"filled_shells": {"Rb 4p": {"electrons_per_atom": 6.0, "centre_eV": -11.54, "lower_mark_eV": -11.8, "upper_mark_eV": -11.3}, "Au 5d": {"electrons_per_atom": 9.9, "centre_eV": -2.73, "lower_mark_eV": -3.5, "upper_mark_eV": -1.8}, "H 1s": {"electrons_per_atom": 1.6, "centre_eV": -1.43, "lower_mark_eV": -1.8, "upper_mark_eV": -1.2}, "Br 4p": {"electrons_per_atom": 5.8, "centre_eV": -3.37, "lower_mark_eV": -3.5, "upper_mark_eV": -3.2}}, "shares_within_0.3_eV_of_the_valence_band_top_percent": {"Au 5d": 10, "H 1s": 5, "Br 4p": 1, "the rest": 84}, "shares_within_0.3_eV_of_the_conduction_band_bottom_percent": {"H 1s": 4, "Br 4p": 1, "the rest": 95}, "shares_of_the_highest_filled_state_percent": {"H 1s": 20, "Au 5d": 3, "the rest": 77}, "shares_of_the_lowest_empty_state_percent": {"H 1s": 2, "Br 4p": 1, "the rest": 97}}, "ground_state": {"method": "r²SCAN+rVV10", "program": "our DFT code", "energy_above_hull_meV_per_atom": 30, "magnetic_order": "none"}, "notes_on_the_results": {"notes": ["The highest energy at which Rb 4p holds most of the states is −11.32 eV, and the next band begins 7.15 eV above that.", "The rest of the states lies in shells that aren't named, such as most elements' outer s, or in no orbital, as between the atoms. At the valence-band top and conduction-band bottom it is so large that the named shells are a poor description. Most metals' empty p shells aren't projected on, so their neighbours' counts and shares take in part of that weight.", "The remaining notes are on the crystal's structure and ground state.", "The crystal's relaxation moved far from the starting structure."]}, "run_times": {"this_property": ["Our DFT code, r²SCAN+rVV10 single point with density of states (12 atoms, 108 k-points, 1,183-point k-mesh for the density of states): 84 s on 16 vCPUs (Intel Xeon)."]}}